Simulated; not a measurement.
{"formula": "Sr4Pd4O11", "space_group": "Pm", "property": "Bader charges", "method": {"name": "r²SCAN, with Bader's analysis of the density", "program": "our DFT code", "known_error": "In our tests on over 100 crystals, our DFT code's and VASP's mean charges of an element differed by 0.01 e in the median, and by about 0.3 e at most, in perchlorates, where our DFT code's match a calculation with all the electrons."}, "notes": ["Sites are numbered by element in the order of the structure's list, and are given only where an element's atoms differ by 0.05 e or more.", "A Bader charge is not an oxidation state: in a salt it's usually smaller, and in an alloy it also counts how the atoms share the space.", "Our own script averages the atoms' charges, and gives any maximum of the density on a bond between two like atoms of a non-metal or metalloid to those atoms."], "caution": "The crystal's structure or ground state is in some doubt; see the notes after the results.", "structure": {"cell": {"a": 5.531, "b": 7.998, "c": 5.599, "beta": 90.17}, "sites": [["Sr", "1a", 0, 0, 0], ["Sr", "1a", 0.4767, 0, 0.5019], ["Sr", "1b", -0.0009, 0.5, 0.9161], ["Sr", "1b", 0.5148, 0.5, 0.408], ["Pd", "2c", 0.4968, 0.2526, 0.9567], ["Pd", "2c", 0.9938, 0.2527, 0.4589], ["O", "1a", 0.5376, 0, 0.9615], ["O", "1a", 0.9166, 0, 0.4513], ["O", "1b", 0.0797, 0.5, 0.4671], ["O", "2c", 0.1934, 0.2228, 0.7591], ["O", "2c", 0.2945, 0.2249, 0.2581], ["O", "2c", 0.7022, 0.301, 0.6733], ["O", "2c", 0.7871, 0.2984, 0.1639]], "relaxed_in": "r²SCAN", "starting_structure": "a calculated one from the Open Quantum Materials Database"}, "values": {"mean_charges_e": {"Sr": 1.62, "Pd": 1.27, "O": -1.05}, "charges_of_unlike_sites_e": {"Pd1": 1.11, "Pd2": 1.43, "O1": -0.98, "O2": -1.07, "O3": -1.03, "O4": -1.06, "O5": -1.06, "O6": -1.05, "O7": -1.06}, "mean_basin_volumes_Å3": {"Sr": 15.7, "Pd": 12.8, "O": 12.1}}, "ground_state": {"method": "r²SCAN", "program": "our DFT code", "energy_above_hull_meV_per_atom": 93, "magnetic_order": "none"}, "notes_on_the_results": {"notes": ["The remaining notes are on the crystal's structure and ground state.", "In r²SCAN, a gap as narrow as this crystal's is often half the real one, or less."]}, "run_times": {"this_property": ["Our DFT code, r²SCAN single point with Bader charges (19 atoms, 150 k-points): 21 s on 16 vCPUs (AMD EPYC)."]}}